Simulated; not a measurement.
{"formula": "TiAu", "space_group": "P4/nmm", "property": "Raman spectrum", "method": {"name": "harmonic modes at Γ, from force constants by perturbation theory in r²SCAN", "program": "The DFT code, with our own scripts for the modes and their symmetries", "known_error": "In our tests on 8 metals, half of 23 measured Raman lines were met within 2.1%, but three were 13 to 15% off."}, "notes": ["The lines' areas aren't calculated.", "The k-points can move a metal's low modes far: in our tests a denser mesh raised one by half in one metal, and made a large imaginary one real in another.", "The values leave out spin–orbit coupling.", "The remaining notes are on the crystal's structure and ground state.", "A real form can lie above another if it is made at high pressure or temperature. DFT can also misrank two forms, as r²SCAN puts rutile above anatase, and hcp Co above bcc."], "caution": "Some of these results are doubtful; see the notes after them.", "values": {"lines_allowed_by_symmetry": 4, "strongest_line_cm-1": null, "strongest_line_percent_of_area": null, "strongest_line_efficiency_1e-9_per_cm_per_sr": null, "total_efficiency_1e-9_per_cm_per_sr": null, "lines": [{"frequency_cm-1": 100, "symmetry": "Eg", "kinetic_energy_and_motion": "Au 97%"}, {"frequency_cm-1": 124, "symmetry": "A1g", "kinetic_energy_and_motion": "Au 99%"}, {"frequency_cm-1": 258, "symmetry": "Eg", "kinetic_energy_and_motion": "Ti 97%"}, {"frequency_cm-1": 288, "symmetry": "A1g", "kinetic_energy_and_motion": "Ti 99%"}], "optical_modes_by_where_symmetry_allows_them": {"Raman": "2A1g + 2Eg", "infrared": "A2u + Eu"}}, "structure": {"origin_choice": 2, "cell": {"a": 3.326, "c": 6.085}, "sites": [["Ti", "2c", 0.25, 0.25, 0.136], ["Au", "2c", 0.25, 0.25, 0.6395]], "relaxed_in": "r²SCAN", "starting_structure": "a calculated one from the Materials Project"}, "ground_state": {"method": "r²SCAN", "program": "dft", "energy_above_hull_meV_per_atom": 6, "magnetic_order": "none"}, "notes_on_the_results": {"notes": ["In r²SCAN the crystal has no gap, so any laser would be in resonance.", "A separate calculation of its harmonic spectrum, by frozen waves, found no imaginary mode at its own wavevectors.", "The remaining notes are on the crystal's structure and ground state.", "The crystal lies 6 meV per atom above another structure of this formula, one from the Materials Project in space group Pmma."]}, "run_times": {"this_property": ["r²SCAN DFPT Γ-point phonons with their ground state (4 atoms, 3,072 k-points): 3.0 min on 16 vCPUs (AMD EPYC)."]}}